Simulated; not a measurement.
{"formula": "K3Ce3CdS8", "space_group": "C2/m", "property": "band gap", "method": {"name": "HSE06, without phonons or spin–orbit coupling", "program": "dft", "known_error": "We have no test on such magnets, and in our tests on 44 magnetic insulators of 3d metals HSE06 missed the measured gap by 0.7 eV on average."}, "notes": ["Coordinates of k are in the reciprocal axes of the conventional cell.", "The remaining notes are on the crystal's structure and ground state.", "r²SCAN leaves the 4f electron of trivalent Ce at the Fermi level, which can make an insulator a metal. A partly filled 4f shell has several states in r²SCAN, and a calculation can end in one that is up to 0.1 eV per atom above the lowest.", "r²SCAN+rVV10 can give a metal moments that are too large, or that the real one lacks, and can choose the wrong order."], "caution": "The crystal's structure or ground state is in some doubt; see the notes after the results.", "structure": {"cell": {"a": 14.03, "b": 8.041, "c": 7.544, "beta": 91.15}, "sites": [["K", "2a", 0, 0, 0], ["K", "4e", 0.25, 0.25, 0], ["Ce", "2d", 0, 0.5, 0.5], ["Ce", "4f", 0.25, 0.25, 0.5], ["Cd", "2c", 0, 0, 0.5], ["S", "4i", 0.1706, 0, 0.2926], ["S", "4i", 0.3333, 0, 0.7002], ["S", "8j", 0.0874, 0.2448, 0.6944]], "relaxed_in": "r²SCAN+rVV10", "starting_structure": "a calculated one from the Alexandria database"}, "values": {"band_gap_eV": 1.39, "gap_type": "direct", "valence_top_at": "zone-boundary point k = (0, 0, 0.5)", "conduction_bottom_at": "zone-boundary point k = (0, 0, 0.5)", "least_direct_gap_eV": 1.39, "sizes_of_the_largest_moments_within_atomic_spheres_μB": {"Ce": 0.98}}, "ground_state": {"method": "r²SCAN+rVV10", "program": "dft", "energy_above_hull_meV_per_atom": 84, "band_gap_eV": 0.0, "magnetic_order": "ferromagnetic", "kind_of_order_is_decided_in_this_method": false}, "notes_on_the_results": {"notes": ["Both edges belong to the majority spin.", "The valence bands are as high at the zone-boundary point k = (0.5, 0.5, 0), to within 0.01 eV.", "The structure was relaxed as a metal's, since r²SCAN+rVV10 leaves it no gap.", "The remaining notes are on the crystal's structure and ground state.", "The magnetic order is undecided, since the lowest states are too close to rank with confidence.", "The ground state's Fermi level lies less than 0.1 eV above a gap of about 0.8 eV, with 1 electron between them for every 15 atoms, and less than 0.1 eV below a gap of about 0.3 eV, with 2 holes between them for every 15 atoms."]}, "run_times": {"this_property": ["HSE06 single point with band energies, 2 runs (15 atoms, 36 k-points, spin-polarised): 13 min (bands at 7 k-points) and 29 min (bands at 5 k-points) on 16 vCPUs (Intel Xeon)."]}}